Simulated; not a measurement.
{"formula": "YNi4P2", "space_group": "R-3m", "property": "plasma frequency and Fermi velocity", "method": {"name": "r²SCAN", "program": "Our DFT code and BoltzTraP2 26.3.1", "known_error": "In our tests on 28 metals, its plasma frequencies missed the measured ones by 13% in the median and were mostly too high, most of all in the magnets Fe and FeSn, at 1.7 and 2.6 times the measured."}, "notes": ["BoltzTraP2 interpolated the bands from 14668 irreducible k-points. The sums over the Fermi surface are at 300 K, without spin–orbit coupling. The plasma frequency is Drude's, unscreened. All electrons are taken to have one mean free path λ, which isn't calculated. Correlations that make electrons heavier are left out."], "values": {"plasma_frequency_eV": 4.52, "rms_fermi_velocity_1e5_m_per_s": 4.14, "resistivity_times_mean_free_path_1e-16_ohm_m2": 10.7, "lowest_plasma_frequency_eV": 2.43, "highest_plasma_frequency_eV": 5.26, "resistivity_times_mean_free_path_along_best_axis_1e-16_ohm_m2": 8.13, "resistivity_times_mean_free_path_along_worst_axis_1e-16_ohm_m2": 29.6}, "structure": {"cell": {"a": 3.839, "c": 21.679}, "sites": [["Y", "3a", 0, 0, 0], ["Ni", "6c", 0, 0, 0.1421], ["Ni", "6c", 0, 0, 0.4314], ["P", "6c", 0, 0, 0.2456]], "relaxed_in": "r²SCAN", "starting_structure": "a calculated one from the Alexandria database"}, "ground_state": {"method": "r²SCAN", "program": "our DFT code", "energy_above_hull_meV_per_atom": 80, "magnetic_order": "none"}, "repeats": [{"of": "a sum over the Fermi surface", "report": ["Fermi surface at 300 K, on the structure that our DFT code relaxed, by BoltzTraP2 on VASP's bands in r²SCAN without spin–orbit coupling.", "The plasma frequency is 5.26 eV in the ab plane and 2.42 along c, with a root mean square of 4.52. The root-mean-square velocity is 4.14 × 10⁵ m/s. On its own k-mesh and at 300 K, this sum has 0.60 states per eV and atom at the Fermi level.", "With one mean free path for all electrons, the resistivity times that path is 8.13 × 10⁻¹⁶ Ω m² in the ab plane and 29.9 along c, with a harmonic mean of 10.7.", "Each run chooses its own uniform k-mesh, which here has 168,750 points, so part of any difference from another run may be the mesh's."], "run_times": {"this_calculation": ["BoltzTraP2, band interpolation and Boltzmann transport, 4 runs (7 atoms, 6 bands): from 4 s (98 irreducible k-points) to 31 s (1,794 irreducible k-points) on 4 vCPUs (AMD EPYC), summing to 48 s.", "BoltzTraP2, band interpolation and Boltzmann transport, 2 runs (7 atoms, 6 bands): 1.9 min (5,538 irreducible k-points) and 19 min (14,668 irreducible k-points) on 32 vCPUs (AMD EPYC)."]}}], "notes_on_the_results": {"notes": ["The plasma frequency is 5.26 eV in the ab plane and 2.43 along c, with a root mean square of 4.52. On their own k-mesh, these sums have 0.60 states per eV and atom at the Fermi level.", "The resistivity times λ is 8.13 × 10⁻¹⁶ Ω m² in the ab plane and 29.6 along c, with a harmonic mean of 10.7.", "The remaining notes are on the crystal's structure and ground state.", "Another structure of this formula, one from the Materials Project in space group P4_2/mnm, lies 71 meV per atom below the crystal."]}, "run_times": {"this_property": ["Our DFT code, r²SCAN single point with band energies, 2 runs (7 atoms, 500 k-points): 14 s (bands at 98 k-points) and 17 s (bands at 266 k-points) on 4 vCPUs (Intel Xeon).", "Our DFT code, r²SCAN single point with band energies, 21 runs (7 atoms, 500 k-points): from 8 s (bands at 320 k-points) to 26 s (bands at 1,384 k-points) on 16 vCPUs, summing to 4.9 min.", "BoltzTraP2, band interpolation and Boltzmann transport, 4 runs (7 atoms, 6 bands): from 5 s (98 irreducible k-points) to 20 s (1,794 irreducible k-points) on 4 vCPUs (AMD EPYC), summing to 36 s.", "BoltzTraP2, band interpolation and Boltzmann transport, 2 runs (7 atoms, 6 bands): 2.2 min (5,538 irreducible k-points) and 16 min (14,668 irreducible k-points) on 32 vCPUs.", "Together these used 11 vCPU-hours."]}}